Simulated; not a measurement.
{"series": "Interstitials in monolayer WS₂ under 2% biaxial tension", "what_changes": "what is put in", "about": "These values are gathered from the members' own records, and the series may have further members that aren't given here. A pair of members is compared in the methods that have both. The methods disagree on it if two put it in opposite orders, each by more than any stated margin, and it's otherwise too close to tell if one is within that margin. Signs are counted likewise. A percentage is null where the mean size is within the margin. Agreement between methods doesn't show that they're right.", "quantities": [{"quantity": "the neutral defect's formation energy, with every element from its own phase, in eV", "methods_and_checks": ["Plane-wave DFT, of single defects or pairs in free-standing monolayers, in cells of 72 to 252 sites at Γ, with no spin–orbit coupling. Each charge's lowest shape and spin was searched for, and charged cells are corrected to a lone defect. HSE06, r²SCAN+rVV10 and rev-vdW-DF2 are relaxed on their own lattices. The screened hybrid, whose exact exchange follows the sheet's screening, is a single point on HSE06's structure. X_Y is X on a site of Y, v a vacancy, ad an adatom and i an interstitial. The levels missed their lab check, by about 15% of the gap against 12 that were measured on substrates, and ordered those no better than chance. HSE06's type of doping was right in 24 of 26 cases. No formation energy was checked against a measurement."], "members": [{"member": "H_i", "note": "The defect overlaps its images, so this value depends on the cell's size. In r²SCAN+rVV10 it moves by +0.22 eV from Γ to the zone's boundary. In r²SCAN+rVV10 and rev-vdW-DF2 a carrier spreads over the cell, unlike in HSE06.", "HSE06": 1.86, "r²SCAN+rVV10": 1.7, "rev-vdW-DF2": 1.69}, {"member": "C_i", "note": "At the charge 0 the same atoms were 1.2 eV lower as another defect, in HSE06, which isn't counted.", "HSE06": 4.67, "r²SCAN+rVV10": 4.55, "rev-vdW-DF2": 4.31}, {"member": "S_i", "note": "At the charge 0 the same atoms were 4.6 eV lower as another defect, in HSE06, which isn't counted.", "HSE06": 5.88, "r²SCAN+rVV10": 5.73, "rev-vdW-DF2": 5.41}, {"member": "Ti_i", "note": "At the charge 0 the same atoms were 1.5 eV lower as another defect, in HSE06, which isn't counted.", "HSE06": 3.63, "r²SCAN+rVV10": 3.59, "rev-vdW-DF2": 3.68}, {"member": "Ni_i", "note": "Its reservoir is a metal that HSE06 suits poorly. At the charge 0 the same atoms were 3.8 eV lower as another defect, in HSE06, which isn't counted.", "HSE06": 5.47, "r²SCAN+rVV10": 5.36, "rev-vdW-DF2": 5.29}, {"member": "W_i", "note": "At the charge 0 the same atoms were 0.8 eV lower as another defect, in HSE06, which isn't counted.", "HSE06": 5.19, "r²SCAN+rVV10": 5.07, "rev-vdW-DF2": 4.87}], "agreement": {"margin": 0.1, "all methods": {"on_each_member's_sign": {"agree": 6, "disagree": 0}, "on_each_pair's_order": {"agree": 15, "disagree": 0}}, "r²SCAN+rVV10 against HSE06": {"on_each_member's_sign": {"agree": 6, "disagree": 0}, "on_each_pair's_order": {"agree": 15, "disagree": 0}, "mean_difference": -0.117, "mean_absolute_difference_as_percent_of_the_mean_size": 2.6, "mean_absolute_difference_in_changes_between_members_as_percent_of_their_mean_size": 2.8}, "rev-vdW-DF2 against HSE06": {"on_each_member's_sign": {"agree": 6, "disagree": 0}, "on_each_pair's_order": {"agree": 15, "disagree": 0}, "mean_difference": -0.242, "mean_absolute_difference_as_percent_of_the_mean_size": 5.8, "mean_absolute_difference_in_changes_between_members_as_percent_of_their_mean_size": 12.7}}}, {"quantity": "the (+1/0) level, in eV above the middle of each method's own gap", "methods_and_checks": ["Plane-wave DFT, of single defects or pairs in free-standing monolayers, in cells of 72 to 252 sites at Γ, with no spin–orbit coupling. Each charge's lowest shape and spin was searched for, and charged cells are corrected to a lone defect. HSE06, r²SCAN+rVV10 and rev-vdW-DF2 are relaxed on their own lattices. The screened hybrid, whose exact exchange follows the sheet's screening, is a single point on HSE06's structure. X_Y is X on a site of Y, v a vacancy, ad an adatom and i an interstitial. The levels missed their lab check, by about 15% of the gap against 12 that were measured on substrates, and ordered those no better than chance. HSE06's type of doping was right in 24 of 26 cases. No formation energy was checked against a measurement."], "members": [{"member": "H_i", "note": "HSE06's gap is 1.87 eV. The defect overlaps its images, so this value depends on the cell's size. In r²SCAN+rVV10 it moves by +0.21 eV from Γ to the zone's boundary. In r²SCAN+rVV10, rev-vdW-DF2 and r²SCAN+rVV10 with spin–orbit coupling a carrier spreads over the cell, unlike in HSE06.", "HSE06": 0.36, "screened hybrid": 0.36, "r²SCAN+rVV10": 0.24, "rev-vdW-DF2": 0.24}, {"member": "C_i", "note": "HSE06's gap is 1.87 eV. At the charge 0 the same atoms were 1.2 eV lower as another defect, in HSE06, which isn't counted.", "HSE06": -1.14, "screened hybrid": -1.11, "r²SCAN+rVV10": -1.12, "rev-vdW-DF2": -1.1}, {"member": "S_i", "note": "HSE06's gap is 1.87 eV. At the charge +1 the same atoms were 2.6 eV lower as another defect, in r²SCAN+rVV10's rough search, which isn't counted. At the charge 0 the same atoms were 4.6 eV lower as another defect, in HSE06, which isn't counted.", "HSE06": -0.66, "screened hybrid": -0.6, "r²SCAN+rVV10": -0.65, "rev-vdW-DF2": -0.72}, {"member": "Ti_i", "note": "HSE06's gap is 1.87 eV. At the charge 0 the same atoms were 1.5 eV lower as another defect, in HSE06, which isn't counted.", "HSE06": -0.63, "screened hybrid": -0.6, "r²SCAN+rVV10": -0.6, "rev-vdW-DF2": -0.62}, {"member": "Ni_i", "note": "HSE06's gap is 1.87 eV. At the charge +1 the same atoms were 3.0 eV lower as another defect, in r²SCAN+rVV10's rough search, which isn't counted. At the charge 0 the same atoms were 3.8 eV lower as another defect, in HSE06, which isn't counted.", "HSE06": -0.42, "screened hybrid": -0.3, "r²SCAN+rVV10": -0.31, "rev-vdW-DF2": -0.21}, {"member": "W_i", "note": "HSE06's gap is 1.87 eV. At the charge 0 the same atoms were 0.8 eV lower as another defect, in HSE06, which isn't counted.", "HSE06": -0.77, "screened hybrid": -0.75, "r²SCAN+rVV10": -0.74, "rev-vdW-DF2": -0.75}], "agreement": {"margin": 0.1, "all methods": {"on_each_member's_sign": {"agree": 6, "disagree": 0}, "on_each_pair's_order": {"agree": 13, "disagree": 0, "too_close_to_tell": 2}}, "screened hybrid against HSE06": {"on_each_member's_sign": {"agree": 6, "disagree": 0}, "on_each_pair's_order": {"agree": 14, "disagree": 0, "too_close_to_tell": 1}, "mean_difference": 0.0433, "mean_absolute_difference_as_percent_of_the_mean_size": 6.5, "mean_absolute_difference_in_changes_between_members_as_percent_of_their_mean_size": 8.4}, "r²SCAN+rVV10 against HSE06": {"on_each_member's_sign": {"agree": 6, "disagree": 0}, "on_each_pair's_order": {"agree": 13, "disagree": 0, "too_close_to_tell": 2}, "mean_difference": 0.0133, "mean_absolute_difference_as_percent_of_the_mean_size": 8.0, "mean_absolute_difference_in_changes_between_members_as_percent_of_their_mean_size": 14.2}, "rev-vdW-DF2 against HSE06": {"on_each_member's_sign": {"agree": 6, "disagree": 0}, "on_each_pair's_order": {"agree": 13, "disagree": 0, "too_close_to_tell": 2}, "mean_difference": 0.0167, "mean_absolute_difference_as_percent_of_the_mean_size": 11.6, "mean_absolute_difference_in_changes_between_members_as_percent_of_their_mean_size": 22.8}}}, {"quantity": "the (0/-1) level, in eV above the middle of each method's own gap", "methods_and_checks": ["Plane-wave DFT, of single defects or pairs in free-standing monolayers, in cells of 72 to 252 sites at Γ, with no spin–orbit coupling. Each charge's lowest shape and spin was searched for, and charged cells are corrected to a lone defect. HSE06, r²SCAN+rVV10 and rev-vdW-DF2 are relaxed on their own lattices. The screened hybrid, whose exact exchange follows the sheet's screening, is a single point on HSE06's structure. X_Y is X on a site of Y, v a vacancy, ad an adatom and i an interstitial. The levels missed their lab check, by about 15% of the gap against 12 that were measured on substrates, and ordered those no better than chance. HSE06's type of doping was right in 24 of 26 cases. No formation energy was checked against a measurement."], "members": [{"member": "H_i", "note": "No such level was found in or near the gap."}, {"member": "C_i", "note": "No such level was found in or near the gap."}, {"member": "S_i", "note": "HSE06's gap is 1.87 eV. At the charge -1 the carrier is lower when spread over the cell in HSE06 and r²SCAN+rVV10, where a higher state that holds it is counted. At the charge 0 the same atoms were 4.6 eV lower as another defect, in HSE06, which isn't counted. At the charge -1 the same atoms were 3.1 eV lower as another defect, in r²SCAN+rVV10's rough search, which isn't counted. In HSE06 the charge -1 is never the lowest (negative U).", "HSE06": 1.44, "screened hybrid": 1.37, "r²SCAN+rVV10": 1.25, "rev-vdW-DF2": 1.28}, {"member": "Ti_i", "note": "HSE06's gap is 1.87 eV. At the charge 0 the same atoms were 1.5 eV lower as another defect, in HSE06, which isn't counted.", "HSE06": 0.59, "screened hybrid": 0.59, "r²SCAN+rVV10": 0.53, "rev-vdW-DF2": 0.42}, {"member": "Ni_i", "note": "Its atoms didn't stay as named."}, {"member": "W_i", "note": "No such level was found in or near the gap."}], "agreement": {"margin": 0.1, "all methods": {"on_each_member's_sign": {"agree": 2, "disagree": 0}, "on_each_pair's_order": {"agree": 1, "disagree": 0}}, "screened hybrid against HSE06": {"on_each_member's_sign": {"agree": 2, "disagree": 0}, "on_each_pair's_order": {"agree": 1, "disagree": 0}, "mean_difference": -0.035, "mean_absolute_difference_as_percent_of_the_mean_size": 3.4, "mean_absolute_difference_in_changes_between_members_as_percent_of_their_mean_size": 8.2}, "r²SCAN+rVV10 against HSE06": {"on_each_member's_sign": {"agree": 2, "disagree": 0}, "on_each_pair's_order": {"agree": 1, "disagree": 0}, "mean_difference": -0.125, "mean_absolute_difference_as_percent_of_the_mean_size": 12.3, "mean_absolute_difference_in_changes_between_members_as_percent_of_their_mean_size": 15.3}, "rev-vdW-DF2 against HSE06": {"on_each_member's_sign": {"agree": 2, "disagree": 0}, "on_each_pair's_order": {"agree": 1, "disagree": 0}, "mean_difference": -0.165, "mean_absolute_difference_as_percent_of_the_mean_size": 16.3, "mean_absolute_difference_in_changes_between_members_as_percent_of_their_mean_size": 1.2}}}]}